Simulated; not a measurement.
{"material": "amorphous Si₀.₉Al₀.₁O₁.₆₇N₀.₁₉ on 4H-SiC", "family": "amorphous insulators on GaN and silicon carbide", "design": {"channel": "4H-SiC", "host": "Si", "guest": "Al", "share": 0.1, "nitrogen": 0.1}, "what": "one periodic stack of amorphous Si₀.₉Al₀.₁O₁.₆₇N₀.₁₉ and 4H-SiC(0001), with two interfaces", "formula": "Al4C120H24N8O76Si155", "method": "Quenched from the melt with the learned potential PET-MAD, and partly relaxed in r²SCAN with the channel's inner planes held. The barriers use this stack's line-up, HSE06 edges for the channel, and dielectric-dependent PBE0 edges for the vibrating glass. The channel is two mirrored halves, whose backs are capped with hydrogen and face each other across a gap.", "check_against_measurements": {"summary": "Barriers for holes were compared with 18 photoemission values from three groups, mostly of simple oxides on GaN. A change of insulator within one group's values was 0.63 eV off, against 1.03 eV for predicting no change, but among the metal oxides alone it was hardly better than predicting no change. Barriers for electrons failed the same check (1.6 eV off, no better than no change), and oxynitrides, the interface's own dipole and the other properties are unchecked.", "properties": {"barrier for holes": {"bar": "missed, with an error in a change of 0.63 eV, where 0.5 was allowed and predicting no change gives 1.03", "least_change_taken_as_resolved": "0.65 eV"}}, "failed": {"barrier for electrons": "an error in a change of 1.63 eV, against a bar of 0.50 and 1.60 for predicting no change"}}, "known_limit": "Against 12 measured cases on GaN and SiC, ten of this method's conduction edges were within about 0.8 eV, as often high as low. MgO's was about 3 eV too low, and that of an oxide of Al and Ti 1.5 eV too high. So a change in the barrier for electrons between insulators was no better than predicting none.", "caveats": ["By our own rule, a cell is partly crystallised if its cations' strongest Bragg peak is over half a perfect crystal's. Glassy ones have 0.15 to 0.4 of it, and some lie between.", "The hybrid's gaps of these glasses can miss those of real films by about 2 eV either way. Silica's is 9.9 eV against a measured 8.9 (Afanas'ev and Stesmans, 2000), and MgO's barriers on GaN are 2.3 eV for holes and 0.1 for electrons, against a measured 1.2 and 2.8 (Supardan and colleagues, 2019)."], "against_photoemission": "This very pair wasn't compared. In the check's SiO₂ on 4H-SiC, the insulator's conduction edge over the channel's valence edge is 0.13 eV above one group's measured value, and the barrier for holes is 0.88 eV above one group's measured value. Nitrogen moves the valence edge, and this design may miss by another amount.", "quench_ps": 13.8, "partly_crystallised": false, "strongest_bragg_peak_of_the_cations": 0.285, "barriers_ev": {"electrons": 3.053, "holes": 1.902}, "r2scan_gap_at_one_k_point_ev": 0.062, "largest_force_left_ev_angstrom": 0.036, "structure_from_learned_potential": {"lattice_angstrom": [[9.228, 5.328, 0.0], [-9.228, 5.328, 0.0], [0.0, 0.0, 47.068]], "sites_fractional": [["Si", 0.9967, 0.5084, 0.5851], ["Si", 0.1704, 0.8406, 0.5839], ["Si", 0.9984, 0.0068, 0.584], ["Si", 0.1712, 0.3412, 0.5826], ["Si", 0.3317, 0.6713, 0.5838], ["Si", 0.3301, 0.1671, 0.5813], ["Si", 0.5067, 0.5043, 0.583], ["Si", 0.6637, 0.8358, 0.5816], ["Si", 0.5013, 0.007, 0.584], ["Si", 0.6643, 0.3314, 0.5813], ["Si", 0.8347, 0.6764, 0.5806], ["Si", 0.8342, 0.1694, 0.5821], ["C", 0.1645, 0.6682, 0.57], ["C", 0.3372, 0.0053, 0.5687], ["C", 0.1646, 0.1707, 0.5692], ["C", 0.3388, 0.5064, 0.57], ["C", 0.4976, 0.8384, 0.57], ["C", 0.4991, 0.3351, 0.569], ["C", 0.6657, 0.6708, 0.5679], ["C", 0.8323, 0.0022, 0.5689], ["C", 0.6681, 0.1679, 0.5686], ["C", 0.8308, 0.5032, 0.5697], ["C", 0.0025, 0.8418, 0.5694], ["C", 0.0012, 0.3405, 0.5707], ["Si", 0.1659, 0.6664, 0.5296], ["Si", 0.3343, 0.0006, 0.529], ["Si", 0.1658, 0.1668, 0.5289], ["Si", 0.3346, 0.5014, 0.5293], ["Si", 0.4989, 0.8344, 0.5293], ["Si", 0.4998, 0.3337, 0.5287], ["Si", 0.6661, 0.6672, 0.5283], ["Si", 0.8333, 0.0001, 0.5288], ["Si", 0.6665, 0.1662, 0.5286], ["Si", 0.8334, 0.5005, 0.529], ["Si", 0.0009, 0.8356, 0.5292], ["Si", 0.0003, 0.3353, 0.5295], ["C", 0.1667, 0.5, 0.5155], ["C", 0.3333, 0.8333, 0.5155], ["C", 0.1667, 1.0, 0.5155], ["C", 0.3333, 0.3333, 0.5155], ["C", 0.5, 0.6667, 0.5155], ["C", 0.5, 0.1667, 0.5155], ["C", 0.6667, 0.5, 0.5155], ["C", 0.8333, 0.8333, 0.5155], ["C", 0.6667, 1.0, 0.5155], ["C", 0.8333, 0.3333, 0.5155], ["C", 0.0, 0.6667, 0.5155], ["C", 0.0, 0.1667, 0.5155], ["Si", 0.1667, 0.5, 0.4752], ["Si", 0.3333, 0.8333, 0.4752], ["Si", 0.1667, 1.0, 0.4752], ["Si", 0.3333, 0.3333, 0.4752], ["Si", 0.5, 0.6667, 0.4752], ["Si", 0.5, 0.1667, 0.4752], ["Si", 0.6667, 0.5, 0.4752], ["Si", 0.8333, 0.8333, 0.4752], ["Si", 0.6667, 1.0, 0.4752], ["Si", 0.8333, 0.3333, 0.4752], ["Si", 0.0, 0.6667, 0.4752], ["Si", 0.0, 0.1667, 0.4752], ["C", 0.1667, 0.6667, 0.4618], ["C", 0.3333, 0.0, 0.4618], ["C", 0.1667, 0.1667, 0.4618], ["C", 0.3333, 0.5, 0.4618], ["C", 0.5, 0.8333, 0.4618], ["C", 0.5, 0.3333, 0.4618], ["C", 0.6667, 0.6667, 0.4618], ["C", 0.8333, 0.0, 0.4618], ["C", 0.6667, 0.1667, 0.4618], ["C", 0.8333, 0.5, 0.4618], ["C", 0.0, 0.8333, 0.4618], ["C", 0.0, 0.3333, 0.4618], ["Si", 0.1667, 0.6667, 0.4217], ["Si", 0.3333, 0.0, 0.4217], ["Si", 0.1667, 0.1667, 0.4217], ["Si", 0.3333, 0.5, 0.4217], ["Si", 0.5, 0.8333, 0.4217], ["Si", 0.5, 0.3333, 0.4217], ["Si", 0.6667, 0.6667, 0.4217], ["Si", 0.8333, 0.0, 0.4217], ["Si", 0.6667, 0.1667, 0.4217], ["Si", 0.8333, 0.5, 0.4217], ["Si", 0.0, 0.8333, 0.4217], ["Si", 0.0, 0.3333, 0.4217], ["C", 1.0, 0.5, 0.4085], ["C", 0.1667, 0.8333, 0.4085], ["C", 0.0, 0.0, 0.4085], ["C", 0.1667, 0.3333, 0.4085], ["C", 0.3333, 0.6667, 0.4085], ["C", 0.3333, 0.1667, 0.4085], ["C", 0.5, 0.5, 0.4085], ["C", 0.6667, 0.8333, 0.4085], ["C", 0.5, 1.0, 0.4085], ["C", 0.6667, 0.3333, 0.4085], ["C", 0.8333, 0.6667, 0.4085], ["C", 0.8333, 0.1667, 0.4085], ["Si", 1.0, 0.5, 0.3682], ["Si", 0.1667, 0.8333, 0.3682], ["Si", 0.0, 0.0, 0.3682], ["Si", 0.1667, 0.3333, 0.3682], ["Si", 0.3333, 0.6667, 0.3682], ["Si", 0.3333, 0.1667, 0.3682], ["Si", 0.5, 0.5, 0.3682], ["Si", 0.6667, 0.8333, 0.3682], ["Si", 0.5, 1.0, 0.3682], ["Si", 0.6667, 0.3333, 0.3682], ["Si", 0.8333, 0.6667, 0.3682], ["Si", 0.8333, 0.1667, 0.3682], ["C", 0.1667, 0.6667, 0.3548], ["C", 0.3333, 0.0, 0.3548], ["C", 0.1667, 0.1667, 0.3548], ["C", 0.3333, 0.5, 0.3548], ["C", 0.5, 0.8333, 0.3548], ["C", 0.5, 0.3333, 0.3548], ["C", 0.6667, 0.6667, 0.3548], ["C", 0.8333, 0.0, 0.3548], ["C", 0.6667, 0.1667, 0.3548], ["C", 0.8333, 0.5, 0.3548], ["C", 0.0, 0.8333, 0.3548], ["C", 0.0, 0.3333, 0.3548], ["H", 0.1667, 0.6667, 0.3321], ["H", 0.3333, 0.0, 0.3321], ["H", 0.1667, 0.1667, 0.3321], ["H", 0.3333, 0.5, 0.3321], ["H", 0.5, 0.8333, 0.3321], ["H", 0.5, 0.3333, 0.3321], ["H", 0.6667, 0.6667, 0.3321], ["H", 0.8333, 0.0, 0.3321], ["H", 0.6667, 0.1667, 0.3321], ["H", 0.8333, 0.5, 0.3321], ["H", 0.0, 0.8333, 0.3321], ["H", 0.0, 0.3333, 0.3321], ["Si", 0.9995, 0.4994, 0.007], ["Si", 0.1668, 0.8325, 0.9995], ["Si", 0.9992, 0.0015, 0.0015], ["Si", 0.169, 0.3338, 0.0017], ["Si", 0.3365, 0.6681, 0.0013], ["Si", 0.3311, 0.1686, 0.0006], ["Si", 0.4989, 0.4986, 0.0022], ["Si", 0.6716, 0.839, 0.0001], ["Si", 0.497, 0.9993, 0.9988], ["Si", 0.6597, 0.3189, 0.9975], ["Si", 0.8266, 0.6621, 0.9983], ["Si", 0.8314, 0.1622, 0.0025], ["C", 0.1666, 0.6664, 0.0139], ["C", 0.331, 0.0001, 0.0129], ["C", 0.1658, 0.1665, 0.0147], ["C", 0.3329, 0.5013, 0.0147], ["C", 0.502, 0.8358, 0.0131], ["C", 0.5024, 0.3314, 0.0135], ["C", 0.6661, 0.668, 0.0129], ["C", 0.8343, 0.9996, 0.0158], ["C", 0.6639, 0.162, 0.0135], ["C", 0.8283, 0.4939, 0.0111], ["C", 0.9976, 0.8295, 0.0115], ["C", 0.0002, 0.3329, 0.0134], ["Si", 0.1671, 0.6672, 0.0545], ["Si", 0.333, 0.0004, 0.0533], ["Si", 0.1668, 0.1665, 0.0542], ["Si", 0.3337, 0.5005, 0.0543], ["Si", 0.5012, 0.8344, 0.0534], ["Si", 0.5007, 0.3324, 0.0535], ["Si", 0.6669, 0.6676, 0.0534], ["Si", 0.8329, 0.9995, 0.0546], ["Si", 0.6649, 0.1651, 0.0536], ["Si", 0.8312, 0.4986, 0.0535], ["Si", 0.9995, 0.8327, 0.0529], ["Si", 0.0003, 0.3329, 0.0545], ["C", 0.1667, 0.5, 0.0668], ["C", 0.3333, 0.8333, 0.0668], ["C", 0.1667, 1.0, 0.0668], ["C", 0.3333, 0.3333, 0.0668], ["C", 0.5, 0.6667, 0.0668], ["C", 0.5, 0.1667, 0.0668], ["C", 0.6667, 0.5, 0.0668], ["C", 0.8333, 0.8333, 0.0668], ["C", 0.6667, 1.0, 0.0668], ["C", 0.8333, 0.3333, 0.0668], ["C", 0.0, 0.6667, 0.0668], ["C", 0.0, 0.1667, 0.0668], ["Si", 0.1667, 0.5, 0.107], ["Si", 0.3333, 0.8333, 0.107], ["Si", 0.1667, 1.0, 0.107], ["Si", 0.3333, 0.3333, 0.107], ["Si", 0.5, 0.6667, 0.107], ["Si", 0.5, 0.1667, 0.107], ["Si", 0.6667, 0.5, 0.107], ["Si", 0.8333, 0.8333, 0.107], ["Si", 0.6667, 1.0, 0.107], ["Si", 0.8333, 0.3333, 0.107], ["Si", 0.0, 0.6667, 0.107], ["Si", 0.0, 0.1667, 0.107], ["C", 0.1667, 0.6667, 0.1204], ["C", 0.3333, 0.0, 0.1204], ["C", 0.1667, 0.1667, 0.1204], ["C", 0.3333, 0.5, 0.1204], ["C", 0.5, 0.8333, 0.1204], ["C", 0.5, 0.3333, 0.1204], ["C", 0.6667, 0.6667, 0.1204], ["C", 0.8333, 0.0, 0.1204], ["C", 0.6667, 0.1667, 0.1204], ["C", 0.8333, 0.5, 0.1204], ["C", 0.0, 0.8333, 0.1204], ["C", 0.0, 0.3333, 0.1204], ["Si", 0.1667, 0.6667, 0.1605], ["Si", 0.3333, 0.0, 0.1605], ["Si", 0.1667, 0.1667, 0.1605], ["Si", 0.3333, 0.5, 0.1605], ["Si", 0.5, 0.8333, 0.1605], ["Si", 0.5, 0.3333, 0.1605], ["Si", 0.6667, 0.6667, 0.1605], ["Si", 0.8333, 0.0, 0.1605], ["Si", 0.6667, 0.1667, 0.1605], ["Si", 0.8333, 0.5, 0.1605], ["Si", 0.0, 0.8333, 0.1605], ["Si", 0.0, 0.3333, 0.1605], ["C", 1.0, 0.5, 0.1737], ["C", 0.1667, 0.8333, 0.1737], ["C", 0.0, 0.0, 0.1737], ["C", 0.1667, 0.3333, 0.1737], ["C", 0.3333, 0.6667, 0.1737], ["C", 0.3333, 0.1667, 0.1737], ["C", 0.5, 0.5, 0.1737], ["C", 0.6667, 0.8333, 0.1737], ["C", 0.5, 1.0, 0.1737], ["C", 0.6667, 0.3333, 0.1737], ["C", 0.8333, 0.6667, 0.1737], ["C", 0.8333, 0.1667, 0.1737], ["Si", 1.0, 0.5, 0.214], ["Si", 0.1667, 0.8333, 0.214], ["Si", 0.0, 0.0, 0.214], ["Si", 0.1667, 0.3333, 0.214], ["Si", 0.3333, 0.6667, 0.214], ["Si", 0.3333, 0.1667, 0.214], ["Si", 0.5, 0.5, 0.214], ["Si", 0.6667, 0.8333, 0.214], ["Si", 0.5, 1.0, 0.214], ["Si", 0.6667, 0.3333, 0.214], ["Si", 0.8333, 0.6667, 0.214], ["Si", 0.8333, 0.1667, 0.214], ["C", 0.1667, 0.6667, 0.2274], ["C", 0.3333, 0.0, 0.2274], ["C", 0.1667, 0.1667, 0.2274], ["C", 0.3333, 0.5, 0.2274], ["C", 0.5, 0.8333, 0.2274], ["C", 0.5, 0.3333, 0.2274], ["C", 0.6667, 0.6667, 0.2274], ["C", 0.8333, 0.0, 0.2274], ["C", 0.6667, 0.1667, 0.2274], ["C", 0.8333, 0.5, 0.2274], ["C", 0.0, 0.8333, 0.2274], ["C", 0.0, 0.3333, 0.2274], ["H", 0.1667, 0.6667, 0.2501], ["H", 0.3333, 0.0, 0.2501], ["H", 0.1667, 0.1667, 0.2501], ["H", 0.3333, 0.5, 0.2501], ["H", 0.5, 0.8333, 0.2501], ["H", 0.5, 0.3333, 0.2501], ["H", 0.6667, 0.6667, 0.2501], ["H", 0.8333, 0.0, 0.2501], ["H", 0.6667, 0.1667, 0.2501], ["H", 0.8333, 0.5, 0.2501], ["H", 0.0, 0.8333, 0.2501], ["H", 0.0, 0.3333, 0.2501], ["N", 0.1888, 0.8577, 0.6178], ["Si", 0.6541, 0.8247, 0.6503], ["N", 0.2675, 0.0052, 0.8176], ["O", 0.3485, 0.3774, 0.9214], ["O", 0.6741, 0.175, 0.7567], ["O", 0.3939, 0.8252, 0.7978], ["N", 0.0483, 0.1015, 0.8287], ["O", 0.6543, 0.3078, 0.6158], ["O", 0.5994, 0.5737, 0.7351], ["O", 0.6593, 0.0903, 0.9184], ["O", 0.789, 0.9794, 0.6601], ["O", 0.0156, 0.9967, 0.8825], ["O", 0.137, 0.786, 0.7789], ["Si", 0.3311, 0.3422, 0.954], ["O", 0.9292, 0.2037, 0.7665], ["Si", 0.8088, 0.1372, 0.9003], ["O", 0.8888, 0.4324, 0.7595], ["Si", 0.3438, 0.418, 0.808], ["Si", 0.3767, 0.1628, 0.8362], ["O", 0.2569, 0.5136, 0.6639], ["O", 0.877, 0.0598, 0.9207], ["O", 0.6104, 0.3806, 0.7615], ["O", 0.1619, 0.8587, 0.8924], ["O", 0.3234, 0.1695, 0.6157], ["Si", 0.1883, 0.3513, 0.6511], ["Si", 0.7082, 0.4057, 0.8396], ["Si", 0.2983, 0.1454, 0.649], ["O", 0.4745, 0.4791, 0.9683], ["O", 0.8249, 0.6881, 0.6149], ["O", 0.5361, 0.4109, 0.8849], ["O", 0.6796, 0.6935, 0.6601], ["Si", 0.9384, 0.0332, 0.8563], ["Si", 0.0958, 0.9891, 0.8122], ["O", 0.4893, 0.5013, 0.789], ["O", 0.7959, 0.631, 0.7756], ["Al", 0.9802, 0.798, 0.7765], ["O", 0.8626, 0.2628, 0.7145], ["O", 0.6283, 0.7615, 0.7798], ["Si", 0.5221, 0.0426, 0.7448], ["O", 0.2792, 0.2745, 0.6621], ["Si", 0.1996, 0.7286, 0.8927], ["O", 0.8338, 0.1626, 0.6171], ["Si", 0.9208, 0.5501, 0.6501], ["O", 0.9867, 0.0125, 0.9672], ["Si", 0.845, 0.2645, 0.7486], ["O", 0.9988, 0.7153, 0.6611], ["O", 0.3379, 0.6899, 0.9671], ["Si", 0.4818, 0.2398, 0.8826], ["Si", 0.5714, 0.1418, 0.9389], ["O", 0.8387, 0.153, 0.9683], ["Si", 0.298, 0.9045, 0.7894], ["O", 0.5212, 0.8062, 0.8547], ["Si", 0.5801, 0.411, 0.7278], ["O", 0.3444, 0.5358, 0.8311], ["O", 0.4112, 0.5793, 0.8856], ["Si", 0.3334, 0.6832, 0.6526], ["O", 0.4661, 0.1825, 0.6594], ["O", 0.5443, 0.905, 0.7515], ["O", 0.2011, 0.994, 0.6656], ["O", 0.6439, 0.2778, 0.9632], ["Al", 0.0438, 0.1663, 0.7852], ["O", 0.3344, 0.6717, 0.6183], ["O", 0.7637, 0.3998, 0.8081], ["O", 0.1856, 0.3546, 0.6168], ["Si", 0.4833, 0.5037, 0.9026], ["Si", 0.3836, 0.6496, 0.8568], ["O", 0.7045, 0.8702, 0.9657], ["Si", 0.7973, 0.3262, 0.6906], ["O", 0.3207, 0.1359, 0.8702], ["O", 0.3268, 0.1947, 0.9662], ["O", 0.627, 0.6145, 0.9212], ["O", 0.9704, 0.8009, 0.8185], ["O", 0.2558, 0.7659, 0.666], ["Si", 0.8347, 0.7262, 0.841], ["O", 0.7049, 0.5624, 0.8368], ["O", 0.9375, 0.4538, 0.6748], ["Si", 0.1624, 0.8345, 0.6513], ["O", 0.0216, 0.2316, 0.6595], ["Si", 0.0062, 0.8486, 0.8923], ["N", 0.5604, 0.2408, 0.8495], ["O", 0.8931, 0.3119, 0.9048], ["N", 0.6783, 0.3653, 0.7063], ["O", 0.3968, 0.0293, 0.7667], ["Si", 0.3316, 0.8242, 0.9509], ["Al", 0.4955, 0.2034, 0.6975], ["Si", 0.5569, 0.8674, 0.7841], ["O", 0.9797, 0.5163, 0.6202], ["O", 0.7992, 0.6333, 0.9647], ["O", 0.9185, 0.79, 0.9222], ["O", 0.4996, 0.7829, 0.6637], ["Si", 0.6899, 0.5919, 0.6361], ["O", 0.7469, 0.4961, 0.652], ["Si", 0.7823, 0.6311, 0.9299], ["O", 0.7955, 0.8568, 0.8455], ["Si", 0.5974, 0.1785, 0.6387], ["O", 0.7037, 0.2017, 0.6654], ["O", 0.4207, 0.2897, 0.7178], ["O", 0.1864, 0.3379, 0.9673], ["Si", 0.8488, 0.0184, 0.9532], ["O", 0.795, 0.495, 0.9179], ["O", 0.0547, 0.5854, 0.9031], ["O", 0.989, 0.0321, 0.6189], ["Si", 0.6157, 0.6127, 0.7685], ["O", 0.4805, 0.0507, 0.713], ["N", 0.0405, 0.9905, 0.7785], ["Si", 0.7674, 0.4513, 0.7757], ["O", 0.1996, 0.3349, 0.7902], ["O", 0.5228, 0.0303, 0.6198], ["Al", 0.6763, 0.9424, 0.8417], ["O", 0.667, 0.9829, 0.807], ["O", 0.5378, 0.5091, 0.618], ["Si", 0.9097, 0.1005, 0.639], ["O", 0.6559, 0.8304, 0.616], ["O", 0.3703, 0.3025, 0.8258], ["O", 0.8301, 0.4372, 0.864], ["N", 0.4755, 0.9916, 0.9618], ["O", 0.3218, 0.7874, 0.9181], ["O", 0.9045, 0.7189, 0.8709], ["N", 0.8132, 0.0808, 0.867], ["Si", 0.8924, 0.4583, 0.8959], ["O", 0.2527, 0.682, 0.865], ["O", 0.4912, 0.1885, 0.9152], ["O", 0.1863, 0.8202, 0.9652]]}, "structure_after_r2scan": {"lattice_angstrom": [[9.228, 5.328, 0.0], [-9.228, 5.328, 0.0], [0.0, 0.0, 47.068]], "sites_fractional": [["Si", 0.9961, 0.5052, 0.5845], ["Si", 0.1692, 0.8375, 0.5826], ["Si", 0.998, 0.0051, 0.583], ["Si", 0.1716, 0.3392, 0.5822], ["Si", 0.3325, 0.6691, 0.5832], ["Si", 0.3304, 0.1657, 0.581], ["Si", 0.5072, 0.5023, 0.5824], ["Si", 0.664, 0.8335, 0.5813], ["Si", 0.5025, 0.0049, 0.5834], ["Si", 0.664, 0.3288, 0.581], ["Si", 0.8338, 0.6733, 0.5802], ["Si", 0.8347, 0.1671, 0.5816], ["C", 0.1647, 0.6657, 0.5696], ["C", 0.337, 0.0036, 0.5685], ["C", 0.1653, 0.1692, 0.5689], ["C", 0.3389, 0.5046, 0.5697], ["C", 0.4979, 0.8363, 0.5697], ["C", 0.499, 0.3328, 0.5687], ["C", 0.666, 0.6693, 0.5675], ["C", 0.8318, 0.0001, 0.5685], ["C", 0.6688, 0.1664, 0.5682], ["C", 0.8305, 0.501, 0.5694], ["C", 0.0019, 0.8395, 0.5691], ["C", 0.0016, 0.3385, 0.5704], ["Si", 0.1659, 0.666, 0.5294], ["Si", 0.3344, 0.0003, 0.5288], ["Si", 0.1659, 0.1666, 0.5289], ["Si", 0.3348, 0.5011, 0.5292], ["Si", 0.4991, 0.8341, 0.5292], ["Si", 0.4997, 0.3332, 0.5287], ["Si", 0.666, 0.667, 0.5282], ["Si", 0.8331, 0.9996, 0.5287], ["Si", 0.6667, 0.1659, 0.5286], ["Si", 0.8331, 0.4999, 0.529], ["Si", 0.0005, 0.8352, 0.529], ["Si", 0.0004, 0.3349, 0.5295], ["C", 0.1667, 0.5, 0.5155], ["C", 0.3333, 0.8333, 0.5155], ["C", 0.1667, 1.0, 0.5155], ["C", 0.3333, 0.3333, 0.5155], ["C", 0.5, 0.6667, 0.5155], ["C", 0.5, 0.1667, 0.5155], ["C", 0.6667, 0.5, 0.5155], ["C", 0.8333, 0.8333, 0.5155], ["C", 0.6667, 1.0, 0.5155], ["C", 0.8333, 0.3333, 0.5155], ["C", 0.0, 0.6667, 0.5155], ["C", 0.0, 0.1667, 0.5155], ["Si", 0.1667, 0.5, 0.4752], ["Si", 0.3333, 0.8333, 0.4752], ["Si", 0.1667, 1.0, 0.4752], ["Si", 0.3333, 0.3333, 0.4752], ["Si", 0.5, 0.6667, 0.4752], ["Si", 0.5, 0.1667, 0.4752], ["Si", 0.6667, 0.5, 0.4752], ["Si", 0.8333, 0.8333, 0.4752], ["Si", 0.6667, 1.0, 0.4752], ["Si", 0.8333, 0.3333, 0.4752], ["Si", 0.0, 0.6667, 0.4752], ["Si", 0.0, 0.1667, 0.4752], ["C", 0.1667, 0.6667, 0.4618], ["C", 0.3333, 0.0, 0.4618], ["C", 0.1667, 0.1667, 0.4618], ["C", 0.3333, 0.5, 0.4618], ["C", 0.5, 0.8333, 0.4618], ["C", 0.5, 0.3333, 0.4618], ["C", 0.6667, 0.6667, 0.4618], ["C", 0.8333, 0.0, 0.4618], ["C", 0.6667, 0.1667, 0.4618], ["C", 0.8333, 0.5, 0.4618], ["C", 0.0, 0.8333, 0.4618], ["C", 0.0, 0.3333, 0.4618], ["Si", 0.1667, 0.6667, 0.4217], ["Si", 0.3333, 0.0, 0.4217], ["Si", 0.1667, 0.1667, 0.4217], ["Si", 0.3333, 0.5, 0.4217], ["Si", 0.5, 0.8333, 0.4217], ["Si", 0.5, 0.3333, 0.4217], ["Si", 0.6667, 0.6667, 0.4217], ["Si", 0.8333, 0.0, 0.4217], ["Si", 0.6667, 0.1667, 0.4217], ["Si", 0.8333, 0.5, 0.4217], ["Si", 0.0, 0.8333, 0.4217], ["Si", 0.0, 0.3333, 0.4217], ["C", 1.0, 0.5, 0.4085], ["C", 0.1667, 0.8333, 0.4085], ["C", 0.0, 0.0, 0.4085], ["C", 0.1667, 0.3333, 0.4085], ["C", 0.3333, 0.6667, 0.4085], ["C", 0.3333, 0.1667, 0.4085], ["C", 0.5, 0.5, 0.4085], ["C", 0.6667, 0.8333, 0.4085], ["C", 0.5, 1.0, 0.4085], ["C", 0.6667, 0.3333, 0.4085], ["C", 0.8333, 0.6667, 0.4085], ["C", 0.8333, 0.1667, 0.4085], ["Si", 1.0, 0.5, 0.3682], ["Si", 0.1667, 0.8333, 0.3682], ["Si", 0.0, 0.0, 0.3682], ["Si", 0.1667, 0.3333, 0.3682], ["Si", 0.3333, 0.6667, 0.3682], ["Si", 0.3333, 0.1667, 0.3682], ["Si", 0.5, 0.5, 0.3682], ["Si", 0.6667, 0.8333, 0.3682], ["Si", 0.5, 1.0, 0.3682], ["Si", 0.6667, 0.3333, 0.3682], ["Si", 0.8333, 0.6667, 0.3682], ["Si", 0.8333, 0.1667, 0.3682], ["C", 0.1667, 0.6667, 0.3548], ["C", 0.3333, 0.0, 0.3548], ["C", 0.1667, 0.1667, 0.3548], ["C", 0.3333, 0.5, 0.3548], ["C", 0.5, 0.8333, 0.3548], ["C", 0.5, 0.3333, 0.3548], ["C", 0.6667, 0.6667, 0.3548], ["C", 0.8333, 0.0, 0.3548], ["C", 0.6667, 0.1667, 0.3548], ["C", 0.8333, 0.5, 0.3548], ["C", 0.0, 0.8333, 0.3548], ["C", 0.0, 0.3333, 0.3548], ["H", 0.1667, 0.6667, 0.3321], ["H", 0.3333, 0.0, 0.3321], ["H", 0.1667, 0.1667, 0.3321], ["H", 0.3333, 0.5, 0.3321], ["H", 0.5, 0.8333, 0.3321], ["H", 0.5, 0.3333, 0.3321], ["H", 0.6667, 0.6667, 0.3321], ["H", 0.8333, 0.0, 0.3321], ["H", 0.6667, 0.1667, 0.3321], ["H", 0.8333, 0.5, 0.3321], ["H", 0.0, 0.8333, 0.3321], ["H", 0.0, 0.3333, 0.3321], ["Si", 0.0002, 0.4985, 0.0047], ["Si", 0.168, 0.8306, 0.9988], ["Si", 0.9993, 0.9989, 0.0009], ["Si", 0.1686, 0.3321, 0.0007], ["Si", 0.336, 0.6659, 0.0008], ["Si", 0.3314, 0.1677, 0.9999], ["Si", 0.4993, 0.4975, 0.0016], ["Si", 0.6707, 0.8357, 0.9999], ["Si", 0.4978, 0.9974, 0.9983], ["Si", 0.6604, 0.3183, 0.9971], ["Si", 0.8274, 0.6586, 0.9984], ["Si", 0.8323, 0.1611, 0.0015], ["C", 0.1679, 0.666, 0.0138], ["C", 0.332, 0.9996, 0.0124], ["C", 0.1655, 0.1646, 0.0141], ["C", 0.3329, 0.4994, 0.0143], ["C", 0.5019, 0.8335, 0.0129], ["C", 0.5023, 0.3303, 0.0132], ["C", 0.6665, 0.6659, 0.0127], ["C", 0.8344, 0.9979, 0.0153], ["C", 0.665, 0.1608, 0.013], ["C", 0.8275, 0.4917, 0.0117], ["C", 0.9984, 0.8278, 0.0112], ["C", 0.0003, 0.3306, 0.013], ["Si", 0.1667, 0.6666, 0.054], ["Si", 0.333, 0.0003, 0.0529], ["Si", 0.1666, 0.1662, 0.0537], ["Si", 0.3333, 0.5002, 0.0539], ["Si", 0.501, 0.834, 0.0532], ["Si", 0.5009, 0.3322, 0.0532], ["Si", 0.6668, 0.6671, 0.0532], ["Si", 0.833, 0.9994, 0.0542], ["Si", 0.6652, 0.165, 0.0532], ["Si", 0.8316, 0.4979, 0.0532], ["Si", 0.9998, 0.8323, 0.0527], ["Si", 0.0003, 0.333, 0.054], ["C", 0.1667, 0.5, 0.0668], ["C", 0.3333, 0.8333, 0.0668], ["C", 0.1667, 1.0, 0.0668], ["C", 0.3333, 0.3333, 0.0668], ["C", 0.5, 0.6667, 0.0668], ["C", 0.5, 0.1667, 0.0668], ["C", 0.6667, 0.5, 0.0668], ["C", 0.8333, 0.8333, 0.0668], ["C", 0.6667, 1.0, 0.0668], ["C", 0.8333, 0.3333, 0.0668], ["C", 0.0, 0.6667, 0.0668], ["C", 0.0, 0.1667, 0.0668], ["Si", 0.1667, 0.5, 0.107], ["Si", 0.3333, 0.8333, 0.107], ["Si", 0.1667, 1.0, 0.107], ["Si", 0.3333, 0.3333, 0.107], ["Si", 0.5, 0.6667, 0.107], ["Si", 0.5, 0.1667, 0.107], ["Si", 0.6667, 0.5, 0.107], ["Si", 0.8333, 0.8333, 0.107], ["Si", 0.6667, 1.0, 0.107], ["Si", 0.8333, 0.3333, 0.107], ["Si", 0.0, 0.6667, 0.107], ["Si", 0.0, 0.1667, 0.107], ["C", 0.1667, 0.6667, 0.1204], ["C", 0.3333, 0.0, 0.1204], ["C", 0.1667, 0.1667, 0.1204], ["C", 0.3333, 0.5, 0.1204], ["C", 0.5, 0.8333, 0.1204], ["C", 0.5, 0.3333, 0.1204], ["C", 0.6667, 0.6667, 0.1204], ["C", 0.8333, 0.0, 0.1204], ["C", 0.6667, 0.1667, 0.1204], ["C", 0.8333, 0.5, 0.1204], ["C", 0.0, 0.8333, 0.1204], ["C", 0.0, 0.3333, 0.1204], ["Si", 0.1667, 0.6667, 0.1605], ["Si", 0.3333, 0.0, 0.1605], ["Si", 0.1667, 0.1667, 0.1605], ["Si", 0.3333, 0.5, 0.1605], ["Si", 0.5, 0.8333, 0.1605], ["Si", 0.5, 0.3333, 0.1605], ["Si", 0.6667, 0.6667, 0.1605], ["Si", 0.8333, 0.0, 0.1605], ["Si", 0.6667, 0.1667, 0.1605], ["Si", 0.8333, 0.5, 0.1605], ["Si", 0.0, 0.8333, 0.1605], ["Si", 0.0, 0.3333, 0.1605], ["C", 1.0, 0.5, 0.1737], ["C", 0.1667, 0.8333, 0.1737], ["C", 0.0, 0.0, 0.1737], ["C", 0.1667, 0.3333, 0.1737], ["C", 0.3333, 0.6667, 0.1737], ["C", 0.3333, 0.1667, 0.1737], ["C", 0.5, 0.5, 0.1737], ["C", 0.6667, 0.8333, 0.1737], ["C", 0.5, 1.0, 0.1737], ["C", 0.6667, 0.3333, 0.1737], ["C", 0.8333, 0.6667, 0.1737], ["C", 0.8333, 0.1667, 0.1737], ["Si", 1.0, 0.5, 0.214], ["Si", 0.1667, 0.8333, 0.214], ["Si", 0.0, 0.0, 0.214], ["Si", 0.1667, 0.3333, 0.214], ["Si", 0.3333, 0.6667, 0.214], ["Si", 0.3333, 0.1667, 0.214], ["Si", 0.5, 0.5, 0.214], ["Si", 0.6667, 0.8333, 0.214], ["Si", 0.5, 1.0, 0.214], ["Si", 0.6667, 0.3333, 0.214], ["Si", 0.8333, 0.6667, 0.214], ["Si", 0.8333, 0.1667, 0.214], ["C", 0.1667, 0.6667, 0.2274], ["C", 0.3333, 0.0, 0.2274], ["C", 0.1667, 0.1667, 0.2274], ["C", 0.3333, 0.5, 0.2274], ["C", 0.5, 0.8333, 0.2274], ["C", 0.5, 0.3333, 0.2274], ["C", 0.6667, 0.6667, 0.2274], ["C", 0.8333, 0.0, 0.2274], ["C", 0.6667, 0.1667, 0.2274], ["C", 0.8333, 0.5, 0.2274], ["C", 0.0, 0.8333, 0.2274], ["C", 0.0, 0.3333, 0.2274], ["H", 0.1667, 0.6667, 0.2501], ["H", 0.3333, 0.0, 0.2501], ["H", 0.1667, 0.1667, 0.2501], ["H", 0.3333, 0.5, 0.2501], ["H", 0.5, 0.8333, 0.2501], ["H", 0.5, 0.3333, 0.2501], ["H", 0.6667, 0.6667, 0.2501], ["H", 0.8333, 0.0, 0.2501], ["H", 0.6667, 0.1667, 0.2501], ["H", 0.8333, 0.5, 0.2501], ["H", 0.0, 0.8333, 0.2501], ["H", 0.0, 0.3333, 0.2501], ["N", 0.1858, 0.8464, 0.6167], ["Si", 0.6556, 0.8203, 0.65], ["N", 0.2743, 0.9917, 0.8172], ["O", 0.3564, 0.3772, 0.9206], ["O", 0.677, 0.1592, 0.755], ["O", 0.4014, 0.8108, 0.7964], ["N", 0.0512, 0.0868, 0.8286], ["O", 0.652, 0.3011, 0.6153], ["O", 0.6112, 0.5629, 0.7348], ["O", 0.6619, 0.0942, 0.9167], ["O", 0.7907, 0.9747, 0.6593], ["O", 0.0157, 0.9806, 0.8825], ["O", 0.1419, 0.7687, 0.779], ["Si", 0.3341, 0.3424, 0.9534], ["O", 0.9336, 0.1844, 0.765], ["Si", 0.8095, 0.1259, 0.8996], ["O", 0.8905, 0.4151, 0.7595], ["Si", 0.347, 0.4017, 0.8072], ["Si", 0.3819, 0.1494, 0.836], ["O", 0.2585, 0.5093, 0.663], ["O", 0.8653, 0.0385, 0.9201], ["O", 0.6144, 0.3646, 0.7617], ["O", 0.1643, 0.8424, 0.8871], ["O", 0.3228, 0.1597, 0.6154], ["Si", 0.1904, 0.3467, 0.6506], ["Si", 0.7117, 0.3909, 0.8404], ["Si", 0.3037, 0.1434, 0.6489], ["O", 0.4769, 0.4799, 0.9675], ["O", 0.8246, 0.684, 0.6144], ["O", 0.5432, 0.4009, 0.8846], ["O", 0.6804, 0.6887, 0.6595], ["Si", 0.9414, 0.0201, 0.8564], ["Si", 0.1007, 0.9747, 0.8129], ["O", 0.4867, 0.4901, 0.7867], ["O", 0.8011, 0.6141, 0.7756], ["Al", 0.9849, 0.7801, 0.7783], ["O", 0.8692, 0.2535, 0.714], ["O", 0.6407, 0.7525, 0.7789], ["Si", 0.5245, 0.0246, 0.7441], ["O", 0.285, 0.2735, 0.6611], ["Si", 0.2051, 0.7163, 0.8918], ["O", 0.8347, 0.1581, 0.6165], ["Si", 0.9199, 0.5416, 0.6498], ["O", 0.9853, 0.0068, 0.9664], ["Si", 0.8493, 0.2485, 0.7484], ["O", 0.998, 0.7085, 0.66], ["O", 0.3384, 0.6855, 0.9664], ["Si", 0.4809, 0.2279, 0.8828], ["Si", 0.5726, 0.1378, 0.9388], ["O", 0.8375, 0.1479, 0.9671], ["Si", 0.3031, 0.8889, 0.7894], ["O", 0.5199, 0.7942, 0.8497], ["Si", 0.5852, 0.3977, 0.7283], ["O", 0.3474, 0.5164, 0.8309], ["O", 0.4378, 0.582, 0.8841], ["Si", 0.3346, 0.6783, 0.6521], ["O", 0.4684, 0.1754, 0.6593], ["O", 0.5503, 0.889, 0.7504], ["O", 0.2001, 0.9886, 0.6635], ["O", 0.6441, 0.2751, 0.9627], ["Al", 0.0458, 0.1473, 0.7853], ["O", 0.3333, 0.6678, 0.6177], ["O", 0.7649, 0.3802, 0.8086], ["O", 0.1881, 0.3502, 0.6164], ["Si", 0.4973, 0.4989, 0.9025], ["Si", 0.391, 0.6364, 0.8556], ["O", 0.701, 0.863, 0.9653], ["Si", 0.802, 0.3172, 0.6908], ["O", 0.3203, 0.1305, 0.8694], ["O", 0.3286, 0.1943, 0.9653], ["O", 0.6432, 0.609, 0.9203], ["O", 0.9744, 0.784, 0.8195], ["O", 0.256, 0.7612, 0.6647], ["Si", 0.835, 0.7116, 0.8415], ["O", 0.7083, 0.5474, 0.8358], ["O", 0.9393, 0.4454, 0.674], ["Si", 0.1612, 0.8281, 0.6508], ["O", 0.0241, 0.227, 0.6586], ["Si", 0.0105, 0.8337, 0.8919], ["N", 0.5631, 0.2263, 0.8502], ["O", 0.9064, 0.3007, 0.9036], ["N", 0.6813, 0.3551, 0.7055], ["O", 0.3971, 0.0095, 0.7655], ["Si", 0.3334, 0.8204, 0.9505], ["Al", 0.5001, 0.1912, 0.6979], ["Si", 0.5657, 0.8558, 0.7834], ["O", 0.9797, 0.5127, 0.6195], ["O", 0.8029, 0.6255, 0.9649], ["O", 0.9368, 0.7762, 0.9228], ["O", 0.5004, 0.7794, 0.6626], ["Si", 0.691, 0.587, 0.6358], ["O", 0.7471, 0.4895, 0.6511], ["Si", 0.7947, 0.6208, 0.9304], ["O", 0.7976, 0.8443, 0.8443], ["Si", 0.5999, 0.1734, 0.6386], ["O", 0.7085, 0.1961, 0.6645], ["O", 0.4254, 0.278, 0.7178], ["O", 0.1883, 0.3375, 0.9661], ["Si", 0.8453, 0.0101, 0.9532], ["O", 0.8028, 0.4813, 0.9185], ["O", 0.061, 0.575, 0.9028], ["O", 0.9891, 0.0286, 0.618], ["Si", 0.6228, 0.601, 0.7684], ["O", 0.4847, 0.0359, 0.712], ["N", 0.0437, 0.9718, 0.779], ["Si", 0.7702, 0.4335, 0.7764], ["O", 0.2015, 0.3168, 0.7897], ["O", 0.5235, 0.0265, 0.6191], ["Al", 0.6814, 0.9327, 0.8403], ["O", 0.6779, 0.9759, 0.8054], ["O", 0.5403, 0.5057, 0.6171], ["Si", 0.9107, 0.0962, 0.6384], ["O", 0.6559, 0.8259, 0.6156], ["O", 0.3844, 0.2884, 0.8226], ["O", 0.8363, 0.4259, 0.8643], ["N", 0.4787, 0.987, 0.961], ["O", 0.3248, 0.7862, 0.9174], ["O", 0.8956, 0.7026, 0.8721], ["N", 0.815, 0.0682, 0.8661], ["Si", 0.8997, 0.4455, 0.8962], ["O", 0.2579, 0.663, 0.865], ["O", 0.4835, 0.1749, 0.9153], ["O", 0.1889, 0.8188, 0.9644]]}, "definitions": "The barrier for holes is the channel's valence edge less the insulator's, and that for electrons is the insulator's conduction edge less the channel's. By our own rule, the glass's valence edge passes over one filled level for every 20 anions, which in oxides usually puts it 0.2 to 0.7 eV under the highest, and with nitrogen can put it further. Its conduction edge passes over up to as many empty levels that are spread over fewer than ten atoms.", "run_times": ["r²SCAN and HSE06 on the channel's crystal (8 atoms): 8 s on 16 vCPUs (Intel Xeon).", "melt, quench and vibrations of the glass with PET-MAD, 6 runs (117 atoms): 2,857 to 3,039 s each on 4 vCPUs (AMD EPYC).", "r²SCAN relaxation of the glass in the DFT code, 6 runs (117 atoms): 100 to 266 s each on 16 vCPUs (AMD EPYC, Intel Xeon).", "levels of the glass in the DFT code, once with HSE06 and twice with dielectric-dependent PBE0, 6 runs (117 atoms): 205 to 927 s each on 16 vCPUs (AMD EPYC, Intel Xeon).", "melt and quench of the insulator on the channel with PET-MAD, 10 runs (291 atoms): 1,005 to 1,940 s each on 16 vCPUs (AMD EPYC, Intel Xeon).", "r²SCAN relaxation of the stack in the DFT code, 10 runs (387 atoms): 140 to 249 s each on 16 vCPUs (AMD EPYC, Intel Xeon)."]}